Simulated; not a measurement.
{"material": "amorphous La₃₉Hf₃₂Al₂₉ oxide", "nominal_atomic_percent": {"Al": 10.9, "Hf": 12.03, "La": 14.66, "O": 62.41}, "how_its_cells_were_made": "The learned potential PET-MAD-S 1.6 cooled 6 melts of about 102 atoms (starting temperature 4300 to 4500 K) at 95 to 99 K/ps, with its pressure corrected to DFT's, to 45% of their starting temperature, and then to 300 K in a few ps. VASP, in r²SCAN+rVV10 without spin, then relaxed each glass's atoms and volume at 0 K. Springs kept the hot anions from pairing. So fast a quench leaves more disorder than a real glass has, and the composition may really crystallise or unmix.", "cell": "Number 3 of 6. One cell's values scatter about the glass's.", "atoms_in_the_cell": {"Al": 11, "Hf": 12, "La": 15, "O": 63}, "structure": {"method": "A learned potential's quench, last relaxed in r²SCAN+rVV10 by our DFT code.", "cubic_cell_side_angstrom": 11.378, "positions_angstrom": {"Al": [[3.34, 4.99, 4.96], [8.41, 4.74, 3.43], [7.67, 0.71, 10.78], [9.16, 9.7, 10.6], [9.65, 7.5, 0.64], [3.75, 9.99, 10.44], [8.92, 0.05, 8.35], [9.82, 7.51, 3.72], [5.57, 6.53, 3.13], [4.01, 7.55, 0.86], [0.88, 3.52, 9.12]], "Hf": [[5.84, 3.35, 3.68], [0.68, 9.58, 5.14], [8.51, 7.13, 6.67], [9.43, 5.5, 9.21], [1.36, 1.94, 2.18], [4.83, 9.44, 4.66], [2.69, 10.36, 2.28], [0.17, 1.02, 7.04], [5.51, 6.84, 6.45], [0.72, 6.41, 7.49], [8.63, 10.42, 5.02], [3.29, 4.07, 0.61]], "La": [[10.96, 4.41, 0.65], [6.99, 4.34, 0.11], [9.26, 1.55, 2.16], [2.86, 9.3, 7.61], [0.51, 0.28, 10.64], [3.7, 5.05, 8.72], [3.35, 1.37, 5.43], [7.06, 9.39, 1.94], [7.73, 3.12, 7.03], [6.1, 11.29, 7.34], [1.64, 6.58, 2.87], [5.04, 1.14, 1.3], [11.17, 3.84, 5.26], [6.51, 8.33, 9.47], [1.31, 7.68, 10.69]], "O": [[10.09, 5.74, 7.04], [7.87, 3.43, 4.51], [1.57, 10.94, 6.53], [8.11, 8.49, 11.36], [4.02, 3.42, 4.51], [1.64, 5.44, 5.06], [9.1, 5.94, 11.17], [2.34, 7.04, 8.52], [1.36, 4.51, 7.72], [3.01, 6.13, 0.67], [11.25, 2.05, 0.71], [1.63, 4.1, 2.05], [4.25, 10.72, 6.13], [8.92, 3.96, 1.92], [4.73, 10.26, 9.0], [7.25, 5.71, 6.23], [8.38, 0.17, 6.69], [6.86, 8.34, 6.99], [4.8, 4.25, 10.61], [2.64, 8.43, 1.61], [10.63, 10.96, 5.34], [11.24, 6.62, 9.25], [1.08, 1.81, 8.76], [6.1, 1.53, 3.29], [5.99, 7.73, 4.32], [8.96, 7.82, 2.26], [10.62, 11.33, 8.57], [7.76, 1.18, 9.07], [4.01, 8.08, 5.99], [10.61, 8.85, 11.07], [2.48, 9.62, 4.2], [6.54, 10.93, 0.14], [0.06, 8.17, 3.78], [6.75, 5.24, 3.05], [4.27, 5.23, 6.42], [8.5, 7.19, 8.63], [5.72, 2.04, 6.65], [10.09, 2.42, 6.77], [2.05, 9.85, 9.87], [4.78, 10.11, 2.76], [2.81, 2.13, 0.68], [0.98, 11.26, 1.71], [9.68, 5.78, 4.07], [10.66, 3.92, 9.72], [1.32, 2.24, 5.88], [0.75, 8.25, 6.58], [11.29, 6.71, 1.15], [4.28, 8.34, 10.74], [9.11, 8.42, 5.13], [8.29, 9.97, 9.09], [11.13, 2.37, 3.38], [8.61, 10.89, 3.12], [9.27, 11.37, 11.25], [7.38, 2.1, 0.43], [3.53, 10.91, 0.49], [5.04, 3.59, 1.8], [5.57, 7.31, 1.58], [7.8, 4.34, 9.15], [2.91, 0.94, 3.15], [3.96, 5.98, 3.62], [6.62, 10.29, 5.01], [1.94, 4.19, 10.39], [5.27, 6.71, 8.42]]}}, "density": {"method": "The volume that VASP's r²SCAN+rVV10 gave after the learned potential's quench.", "known_error": "It was 4% from the measured density (root mean square) in 45 oxide glasses and dense films.", "g_per_cm3": 6.23}, "thermal_conductivity": {"method": "Calculated by the harmonic theory of Allen and Feldman, in r²SCAN+rVV10 without spin, by our plane-wave PAW DFT code. That relaxed the cell's atoms again at its volume, to 0.003 eV/Å, and found its force constants by perturbation theory, at 500 eV and Γ. They were interpolated to 4×4×4 wavevectors, with the long-ranged forces of the Born charges. A mode's diffusivity sums its couplings to the others by the heat flux, and we gave that sum's delta function a Gaussian's standard deviation of 1 meV, which is four spacings of the lower half of the modes. The modes have Bose–Einstein statistics, and the structure is frozen at every temperature. Anharmonicity, the long free paths of sound waves, any electrons' heat and a film's interfaces are left out.", "known_error": "It usually reads low, and it failed its check on films. For about 55 bulk oxide glasses at room temperature, it gave a median 0.8 of the measured value, and 0.65 to 1.1 for eight in ten. About a quarter of those were measured as diffusivities, which we multiplied by our own heat capacities. For 19 oxide and nitride films the median was 0.8 too, but that range was 0.5 to 1.6, and it predicted the changes between one laboratory's films no better than assuming none. In–Zn and In–Ga–Zn oxides read 0.45 to 0.75, and no oxide of Hf or Zr could be checked. Other temperatures are nearly unchecked, and the cold values can be much lower still, as Si₃N₄'s was at 100 K.", "cautions": ["Some of these results are doubtful; see the notes after them."], "at_300_k_w_per_m_k": 0.689, "along_x_y_and_z_at_300_k_w_per_m_k": [0.699, 0.685, 0.681], "by_temperature_w_per_m_k": {"100 K": 0.359, "150 K": 0.485, "200 K": 0.577, "250 K": 0.642, "300 K": 0.689, "400 K": 0.746, "500 K": 0.778, "600 K": 0.797}, "notes_on_the_results": {"cautions": ["In this cell, some interpolated modes away from Γ are imaginary, and are left out."]}}, "dielectric_response": {"method": "Perturbation theory in r²SCAN+rVV10 by our DFT code, on a shifted 2×2×2 mesh, with the ions' part from the harmonic modes at Γ. One soft mode can dominate that part in a cell.", "known_error": "These weren't themselves checked against measurements. In 356 oxide cells both constants were a median 2% above those of a method in VASP, whose static constant erred by about 25% against measured oxides. That one was 1.6 to 1.8 times too high for five of nine films with much La or Zr, and only 0.4 to 0.6 of the four highest measured constants, those of Nb₂O₅, SrTa₂O₆, LaLuO₃ and a bismuth borate.", "electronic_dielectric_constant": 3.7, "static_dielectric_constant": 19.1, "mean_born_charges_e": {"Al": 2.73, "Hf": 4.59, "La": 4.06, "O": -2.32}}, "run_times": ["r²SCAN+rVV10 relaxation, perturbation theory with a field and Allen–Feldman sums in our DFT code (101 atoms): 695 s on 16 vCPUs (AMD EPYC)."]}